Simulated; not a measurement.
{"subject": "Diffusion of Au along the Σ3 (111)[1-10] symmetric tilt boundary of Mo (bcc)", "series": ["Solutes and the host's own atoms diffusing along the Σ3 (111)[1-10] symmetric tilt boundary of Mo (bcc), in which the moving element changes", "Diffusion of Au along grain boundaries of Mo (bcc), in which the boundary changes", "Diffusion of Au along the Σ3 (111)[1-10] symmetric tilt boundary of metals, in which the host changes"], "method": "Plane-wave PAW r²SCAN, at a cutoff of 450 eV, with no spin–orbit coupling, zero-point energy, tunnelling or entropy. The periodic cell has 120 sites and one defect, 8.9 Å from its images. Its size is fixed, as are the atoms at its second boundary, 13.9 Å away. The perfect crystal's cell has 128 sites, and meshes that are about as dense. A learned potential proposed the defect's forms and the hops between them, some of several atoms at once, within about 4.5 Å of the boundary. An optimiser of ours then relaxed on r²SCAN's forces the forms that might be lowest, and the forms and saddles of the lowest routes, aiming at 0.03 eV/Å, on 6 k-points and with a Gaussian smearing of 0.25 eV. Those runs had no spin. It passed by those of the host's hops that the potential, corrected by the case's DFT results, put about 0.3 eV or more under their route's top. For some lesser hop it found only a path that stays under the route's top, and no saddle. Hops in which atoms pass from site to site in a ring round the cell were left out. Each relaxed hop was traced from end to end, in steps that move no atom by more than about 1 Å, so a short one may have no points but its ends and its top. No frequencies were calculated. Each energy is a single point on 30 k-points, with a search for lower electronic states, extrapolated from a smearing of 0.15 eV. There the program solves a few k-points and interpolates to the rest, and the search's trials take a coarser mesh. The other methods are such single points on r²SCAN's deciding structures, on 30 k-points, scaled to their own volume of Mo: PBEsol (330 eV, lengths × 0.9932) and RPBE (330 eV, lengths × 1.008). Lengths, charges and moments are r²SCAN's. A route is a chain of hops that carries Au on without end, at least partly along the named direction, and its migration barrier is its highest point over that defect's lowest form. A guest and its vacancy or extra atom travel together, within about half the cell's width, so routes on which they part are left out. Each activation energy counts from the lowest state in its own cell, so where the boundary binds the mover it can have a higher one than the crystal and still carry more. An activation energy adds the cost of forming that defect from the lowest state of Au in the same cell, with the host's atoms taken from or given to the perfect crystal.", "known_errors": "In random cases without a gap, a second search, twice as hard and on another potential, changed the easiest direction's value by 0.03 eV on average (2% of the mean value), and by over 0.1 eV in 4 of 32, and the other direction's by 0.02 eV on average (1% of the mean value), and by over 0.1 eV in 3 of 32. In tests, mostly of metals' grain boundaries, a new search in a cell of about twice the area changed the easiest direction's value by 0.15 eV on average (8% of the mean value), and by over 0.1 eV in 7 of 12, and the other direction's by 0.13 eV on average (6% of the mean value), and by over 0.1 eV in 3 of 11. One ordered boundary or interface at 0 K isn't a real one, which is more disordered and has many routes.", "lab_check": "This sort missed its lab check, of activation energies in metals. Differences between guests in one metal were off by 0.41 eV, or 148% of their measured size. Differences between metals' self-diffusion were off by 0.50 eV, or 54% of their measured size. Most guests' measurements are of the triple product, which includes segregation, and were compared with the route's top over the guest in the perfect crystal. The median of three of our higher-energy boundaries stood for a polycrystal. Each was taken in its easiest direction, though a real polycrystal needs the harder ones too.", "clean_boundary": {"method": "r²SCAN", "crystal": "bcc", "sigma": 3, "disorientation_deg": 60.0, "energy_J_m2": 2.026, "excess_volume_A": 0.26, "work_of_separation_J_m2": 4.41, "roomiest_hole_radius_A": 2.1, "roomiest_hole_radius_in_the_bulk_A": 1.76, "repeat_in_coincidence_cells": 1, "found_by": "A search of 2,861 trials on interatomic potentials, ranked by the learned PET-MAD, varied the grains' slide, the boundary's number of atoms and its repeat, at the crystal's composition. r²SCAN relaxed the lowest candidates, and this is the lowest of those that ended soundly, or the simplest that ties with it. Another form lies within 3% of its energy."}, "in_the_perfect_crystal": [{"defect": "Au on a site", "searched": {"PET-MAD": {"starts": 5, "forms": 1}, "r²SCAN": {"forms": 1}}, "forms": [{"form": "A", "Au": {"neighbours_A": {"Mo": [2.8, 2.8, 2.8, 2.8, 2.8, 2.8, 2.8, 2.8, 3.11, 3.11, 3.11, 3.11, 3.11, 3.11]}, "next_atom_beyond_those_A": 4.46, "Voronoi_volume_A3": 16.3, "from_the_nearest_Mo_site_A": 0.0, "Bader_charge_e": -1.15}, "over_the_lowest_form_eV": {"r²SCAN": 0.0}}], "lowest_form_over_the_lowest_state_of_Au_here_eV": {"r²SCAN": 0.0, "PBEsol": 0.0, "RPBE": 0.0}}, {"defect": "Au in place of Mo, with one Mo vacancy", "searched": {"PET-MAD": {"starts": 25, "forms": 6, "paths": 15}, "r²SCAN": {"forms": 2, "paths": 2}}, "forms": [{"form": "A", "Au": {"neighbours_A": {"Mo": [2.73, 2.73, 2.73, 2.85, 2.85, 2.86, 2.95, 2.95, 2.95, 3.01, 3.29, 3.29, 3.29]}, "next_atom_beyond_those_A": 4.22, "Voronoi_volume_A3": 18.1, "from_the_nearest_Mo_site_A": 0.28, "Bader_charge_e": -1.07}, "emptiest_Mo_site_before_it_was_emptied": {"neighbours_A": {"Mo": [2.73, 2.73, 2.73, 2.73, 2.73, 2.73, 2.73, 2.73, 3.15, 3.15, 3.15, 3.15, 3.15, 3.15]}, "next_atom_beyond_those_A": 4.46, "Voronoi_volume_A3": 15.6}, "nearest_atom_to_that_site_now_A": 2.45, "Au_to_that_A": 2.45, "over_the_lowest_form_eV": {"r²SCAN": 0.0}}, {"form": "B", "Au": {"neighbours_A": {"Mo": [2.79, 2.8, 2.8, 2.8, 2.8, 2.8, 2.81, 2.81, 3.09, 3.09, 3.09, 3.1, 3.13, 3.13]}, "next_atom_beyond_those_A": 4.44, "Voronoi_volume_A3": 16.4, "from_the_nearest_Mo_site_A": 0.03, "Bader_charge_e": -1.14}, "emptiest_Mo_site_before_it_was_emptied": {"neighbours_A": {"Mo": [2.73, 2.73, 2.73, 2.73, 2.73, 2.73, 2.73, 2.73, 3.15, 3.15, 3.15, 3.15, 3.15, 3.15]}, "next_atom_beyond_those_A": 4.46, "Voronoi_volume_A3": 15.6}, "nearest_atom_to_that_site_now_A": 2.68, "Au_to_that_A": 4.43, "over_the_lowest_form_eV": {"r²SCAN": 0.69}}], "lowest_form_over_the_lowest_state_of_Au_here_eV": {"r²SCAN": 2.37, "PBEsol": 2.31, "RPBE": 2.1}, "main_hops": [{"hop": 1, "between_forms": ["A", "A"], "atoms_that_move_A": [["Au", 2.17]], "Au_at_the_top": {"neighbours_A": {"Mo": [2.7, 2.7, 2.7, 2.7, 2.7, 2.7]}, "next_atom_beyond_those_A": 3.37, "Voronoi_volume_A3": 19.7, "Bader_charge_e": -0.93}, "top_over_its_two_ends_eV": {"r²SCAN": [0.65, 0.65]}, "top_over_the_lowest_form_eV": {"r²SCAN": 0.65}}, {"hop": 2, "between_forms": ["A", "B"], "atoms_that_move_A": [["Mo", 2.68]], "Mo_at_the_top": {"neighbours_A": {"Mo": [2.64, 2.64, 2.64, 2.72, 2.72, 2.81, 3.15, 3.15], "Au": [2.93]}, "next_atom_beyond_those_A": 3.61, "Voronoi_volume_A3": 18.9, "Bader_charge_e": 0.18}, "top_over_its_two_ends_eV": {"r²SCAN": [1.45, 0.76]}, "top_over_the_lowest_form_eV": {"r²SCAN": 1.45}}], "lowest_route_in_any_direction": {"hops_in_a_repeat": 7, "repeat_A": 2.74, "highest_hop": 2, "migration_barrier_eV": {"r²SCAN": 1.45, "PBEsol": 1.35, "RPBE": 1.3}}}, {"defect": "Au as an interstitial, or on a site beside an interstitial Mo atom", "not_calculated": "The learned potential put this defect's forms, and any routes that it found, over 1 eV above another's."}], "at_the_boundary": [{"defect": "Au on a site", "searched": {"PET-MAD": {"starts": 25, "forms": 9}, "r²SCAN": {"forms": 1}}, "forms": [{"form": "A", "Au": {"height_A": 0.01, "neighbours_A": {"Mo": [2.83, 2.84, 2.87, 2.87, 2.88, 2.9, 2.96, 2.98, 3.11, 3.12, 3.19, 3.21, 3.26, 3.27]}, "next_atom_beyond_those_A": 4.45, "Voronoi_volume_A3": 18.6, "from_the_nearest_Mo_site_A": 0.01, "Bader_charge_e": -1.07}, "over_the_lowest_form_eV": {"r²SCAN": 0.0}}], "lowest_form_over_the_lowest_state_of_Au_here_eV": {"r²SCAN": 0.0, "PBEsol": 0.0, "RPBE": 0.0}}, {"defect": "Au in place of Mo, with one Mo vacancy", "searched": {"PET-MAD": {"starts": 261, "forms": 289, "paths": 562}, "r²SCAN": {"forms": 45, "paths": 14, "further_tops_looked_at": 49}}, "forms": [{"form": "A", "Au": {"height_A": 0.02, "neighbours_A": {"Mo": [2.81, 2.81, 2.83, 2.83, 2.88, 2.91, 2.97, 2.97, 3.01, 3.13, 3.14, 3.19, 3.25]}, "next_atom_beyond_those_A": 4.42, "Voronoi_volume_A3": 18.2, "from_the_nearest_Mo_site_A": 0.04, "Bader_charge_e": -1.16}, "emptiest_Mo_site_before_it_was_emptied": {"height_A": 1.22, "neighbours_A": {"Mo": [2.44, 2.57, 2.66, 2.67, 2.67, 2.74, 2.83, 2.96, 3.05, 3.05, 3.05]}, "next_atom_beyond_those_A": 3.89, "Voronoi_volume_A3": 15.4}, "nearest_atom_to_that_site_now_A": 1.99, "Au_to_that_A": 2.7, "over_the_lowest_form_eV": {"r²SCAN": 0.0}}, {"form": "B", "Au": {"height_A": 1.36, "neighbours_A": {"Mo": [2.54, 2.55, 2.76, 2.82, 2.83, 2.83, 2.85, 2.91, 2.91, 2.98, 3.01]}, "next_atom_beyond_those_A": 4.07, "Voronoi_volume_A3": 16.1, "from_the_nearest_Mo_site_A": 0.21, "Bader_charge_e": -1.31}, "emptiest_Mo_site_before_it_was_emptied": {"height_A": 1.22, "neighbours_A": {"Mo": [2.44, 2.57, 2.66, 2.67, 2.67, 2.74, 2.83, 2.96, 3.05, 3.05, 3.05]}, "next_atom_beyond_those_A": 3.89, "Voronoi_volume_A3": 15.4}, "nearest_atom_to_that_site_now_A": 1.95, "Au_to_that_A": 4.32, "host_atoms_well_off_their_sites": 2, "over_the_lowest_form_eV": {"r²SCAN": 0.22}}, {"form": "C", "Au": {"height_A": 1.33, "neighbours_A": {"Mo": [2.76, 2.78, 2.79, 2.81, 2.81, 2.82, 2.87, 2.99, 3.21, 3.28, 3.44]}, "next_atom_beyond_those_A": 3.55, "Voronoi_volume_A3": 18.8, "from_the_nearest_Mo_site_A": 1.0, "Bader_charge_e": -0.98}, "emptiest_Mo_site_before_it_was_emptied": {"height_A": 1.22, "neighbours_A": {"Mo": [2.44, 2.57, 2.66, 2.67, 2.67, 2.74, 2.83, 2.96, 3.05, 3.05, 3.05]}, "next_atom_beyond_those_A": 3.89, "Voronoi_volume_A3": 15.4}, "nearest_atom_to_that_site_now_A": 1.77, "Au_to_that_A": 1.77, "host_atoms_well_off_their_sites": 3, "over_the_lowest_form_eV": {"r²SCAN": 0.22}}, {"form": "D", "Au": {"height_A": 1.19, "neighbours_A": {"Mo": [2.68, 2.7, 2.72, 2.88, 2.91, 2.92, 2.94, 2.97, 3.06, 3.07, 3.34]}, "next_atom_beyond_those_A": 3.37, "Voronoi_volume_A3": 17.8, "from_the_nearest_Mo_site_A": 0.75, "Bader_charge_e": -0.97}, "emptiest_Mo_site_before_it_was_emptied": {"height_A": 1.22, "neighbours_A": {"Mo": [2.44, 2.57, 2.66, 2.67, 2.67, 2.74, 2.83, 2.96, 3.05, 3.05, 3.05]}, "next_atom_beyond_those_A": 3.89, "Voronoi_volume_A3": 15.4}, "nearest_atom_to_that_site_now_A": 2.21, "Au_to_that_A": 4.99, "host_atoms_well_off_their_sites": 3, "over_the_lowest_form_eV": {"r²SCAN": 0.83}}, {"form": "E", "Au": {"height_A": 1.4, "neighbours_A": {"Mo": [2.78, 2.79, 2.79, 2.92, 2.94, 2.99, 3.02, 3.06, 3.08, 3.24, 3.26, 3.3, 3.38]}, "next_atom_beyond_those_A": 3.54, "Voronoi_volume_A3": 18.8, "from_the_nearest_Mo_site_A": 0.57, "Bader_charge_e": -0.92}, "emptiest_Mo_site_before_it_was_emptied": {"height_A": 1.92, "neighbours_A": {"Mo": [2.66, 2.67, 2.67, 2.73, 2.74, 2.75, 2.76, 3.11, 3.18, 3.18, 3.19, 3.22, 3.29]}, "next_atom_beyond_those_A": 3.83, "Voronoi_volume_A3": 17.0}, "nearest_atom_to_that_site_now_A": 1.53, "Au_to_that_A": 4.33, "host_atoms_well_off_their_sites": 3, "over_the_lowest_form_eV": {"r²SCAN": 0.98}}], "lowest_form_over_the_lowest_state_of_Au_here_eV": {"r²SCAN": 1.04, "PBEsol": 0.99, "RPBE": 0.96}, "main_hops": [{"hop": 1, "between_forms": ["C", "B"], "atoms_that_move_A": [["Mo", 1.94], ["Au", 1.86]], "Au_at_the_top": {"height_A": 1.34, "neighbours_A": {"Mo": [2.65, 2.67, 2.68, 2.7, 2.72, 2.75, 2.79, 3.04, 3.2]}, "next_atom_beyond_those_A": 3.33, "Voronoi_volume_A3": 17.2, "Bader_charge_e": -1.15}, "top_over_its_two_ends_eV": {"r²SCAN": [0.5, 0.5]}, "top_over_the_lowest_form_eV": {"r²SCAN": 0.73}}, {"hop": 2, "between_forms": ["E", "D"], "atoms_that_move_A": [["Mo", 1.39], ["Mo", 0.86]], "Mo_at_the_top": {"height_A": 1.36, "neighbours_A": {"Mo": [2.59, 2.62, 2.75, 2.76, 2.81, 2.81, 2.99, 3.04, 3.13]}, "next_atom_beyond_those_A": 3.34, "Voronoi_volume_A3": 18.1, "Bader_charge_e": 0.11}, "top_over_its_two_ends_eV": {"r²SCAN": [0.36, 0.51]}, "top_over_the_lowest_form_eV": {"r²SCAN": 1.34}}], "lowest_route_along_[1-10]": {"hops_in_a_repeat": 10, "repeat_A": {"[1-10]": 2.23, "[11-2]": 3.86}, "highest_hop": 2, "migration_barrier_eV": {"r²SCAN": 1.34, "PBEsol": 1.17, "RPBE": 1.12}}, "lowest_route_along_[11-2]": {"hops_in_a_repeat": 10, "repeat_A": {"[1-10]": 2.23, "[11-2]": 3.86}, "highest_hop": 2, "migration_barrier_eV": {"r²SCAN": 1.34, "PBEsol": 1.17, "RPBE": 1.12}}}, {"defect": "Au as an interstitial, or on a site beside an interstitial Mo atom", "searched": {"PET-MAD": {"starts": 208, "forms": 62, "paths": 1117}, "r²SCAN": {"forms": 9, "paths": 8, "further_tops_looked_at": 7}}, "forms": [{"form": "A", "Au": {"height_A": 2.71, "neighbours_A": {"Mo": [2.72, 2.72, 2.73, 2.93, 2.93, 2.96, 2.96, 3.06, 3.06, 3.07, 3.09, 3.19, 3.2]}, "next_atom_beyond_those_A": 3.69, "Voronoi_volume_A3": 18.1, "from_the_nearest_Mo_site_A": 0.35, "Bader_charge_e": -1.04}, "Mo_atom_farthest_off_a_site": {"height_A": 0.39, "neighbours_A": {"Mo": [2.32, 2.51, 2.64, 2.67, 2.72, 2.76, 2.79, 2.87, 2.99, 3.02, 3.05]}, "next_atom_beyond_those_A": 3.38, "Voronoi_volume_A3": 14.7, "from_the_nearest_Mo_site_A": 1.55}, "Au_to_that_A": 3.69, "host_atoms_well_off_their_sites": 4, "over_the_lowest_form_eV": {"r²SCAN": 0.0}}, {"form": "B", "Au": {"height_A": 0.0, "neighbours_A": {"Mo": [2.72, 2.72, 2.73, 2.93, 2.95, 2.95, 2.96, 3.05, 3.06, 3.07, 3.1, 3.18, 3.2]}, "next_atom_beyond_those_A": 3.68, "Voronoi_volume_A3": 18.1, "from_the_nearest_Mo_site_A": 0.27, "Bader_charge_e": -1.03}, "Mo_atom_farthest_off_a_site": {"height_A": 0.01, "neighbours_A": {"Mo": [2.32, 2.33, 2.66, 2.66, 2.79, 2.8, 2.91, 2.92, 2.97, 2.98], "Au": [2.72]}, "next_atom_beyond_those_A": 3.83, "Voronoi_volume_A3": 14.2, "from_the_nearest_Mo_site_A": 1.91}, "Au_to_that_A": 2.72, "host_atoms_well_off_their_sites": 1, "over_the_lowest_form_eV": {"r²SCAN": 0.17}}, {"form": "C", "Au": {"height_A": 2.7, "neighbours_A": {"Mo": [2.43, 2.44, 2.71, 2.72, 2.72, 2.83, 2.83, 2.86, 2.87, 2.91, 2.92]}, "next_atom_beyond_those_A": 3.86, "Voronoi_volume_A3": 14.8, "from_the_nearest_Mo_site_A": 0.79, "Bader_charge_e": -1.26}, "Mo_atom_farthest_off_a_site": {"height_A": 0.27, "neighbours_A": {"Mo": [2.43, 2.63, 2.64, 2.65, 2.81, 2.84, 2.86, 2.98, 2.98, 2.99], "Au": [2.43]}, "next_atom_beyond_those_A": 3.56, "Voronoi_volume_A3": 14.7, "from_the_nearest_Mo_site_A": 1.66}, "Au_to_that_A": 2.43, "host_atoms_well_off_their_sites": 4, "over_the_lowest_form_eV": {"r²SCAN": 0.42}}], "lowest_form_over_the_lowest_state_of_Au_here_eV": {"r²SCAN": 1.14, "PBEsol": 1.12, "RPBE": 1.06}, "main_hops": [{"hop": 1, "between_forms": ["A", "C"], "atoms_that_move_A": [["Au", 2.43], ["Mo", 2.38]], "Au_at_the_top": {"height_A": 2.67, "neighbours_A": {"Mo": [2.52, 2.59, 2.6, 2.62, 2.62, 2.77, 2.77, 3.03, 3.15]}, "next_atom_beyond_those_A": 3.42, "Voronoi_volume_A3": 16.9, "Bader_charge_e": -1.11}, "top_over_its_two_ends_eV": {"r²SCAN": [1.17, 0.75]}, "top_over_the_lowest_form_eV": {"r²SCAN": 1.17}}, {"hop": 2, "between_forms": ["A", "C"], "atoms_that_move_A": [["Au", 2.46], ["Mo", 2.39]], "Au_at_the_top": {"height_A": 2.73, "neighbours_A": {"Mo": [2.52, 2.59, 2.6, 2.62, 2.63, 2.76, 2.78, 3.04, 3.13]}, "next_atom_beyond_those_A": 3.42, "Voronoi_volume_A3": 16.9, "Bader_charge_e": -1.11}, "top_over_its_two_ends_eV": {"r²SCAN": [1.17, 0.76]}, "top_over_the_lowest_form_eV": {"r²SCAN": 1.17}}], "lowest_route_along_[1-10]": {"hops_in_a_repeat": 2, "repeat_A": {"[1-10]": 2.23, "[11-2]": 3.86}, "highest_hop": 2, "migration_barrier_eV": {"r²SCAN": 1.17, "PBEsol": 1.26, "RPBE": 1.13}}, "lowest_route_along_[11-2]": {"hops_in_a_repeat": 2, "repeat_A": {"[1-10]": 2.23, "[11-2]": 3.86}, "highest_hop": 2, "migration_barrier_eV": {"r²SCAN": 1.17, "PBEsol": 1.26, "RPBE": 1.13}}}], "result": {"in the perfect crystal": {"carried_in_r²SCAN_by": "Au in place of Mo, with one Mo vacancy", "activation_energy_eV": {"r²SCAN": 3.82, "PBEsol": 3.65, "RPBE": 3.4}}, "along [1-10]": {"carried_in_r²SCAN_by": "Au as an interstitial, or on a site beside an interstitial Mo atom", "activation_energy_eV": {"r²SCAN": 2.31, "PBEsol": 2.16, "RPBE": 2.08}}, "along [11-2]": {"carried_in_r²SCAN_by": "Au as an interstitial, or on a site beside an interstitial Mo atom", "activation_energy_eV": {"r²SCAN": 2.31, "PBEsol": 2.16, "RPBE": 2.08}}, "segregation_energy_eV_negative_if_bound": {"r²SCAN": -1.55, "PBEsol": -1.4, "RPBE": -1.41}, "easiest_top_over_the_lowest_state_in_the_perfect_crystal_eV": {"r²SCAN": 0.76, "PBEsol": 0.76, "RPBE": 0.66}, "easiest_direction_less_the_perfect_crystal_eV": {"r²SCAN": -1.51, "PBEsol": -1.49, "RPBE": -1.33}, "agreement": "The methods agree on the sign. In r²SCAN, PBEsol and RPBE the activation energy is lower along the boundary. They span 0.18 eV, or 12% of the largest.", "with_the_segregation_energy_counted": {"about": "That difference plus the segregation energy is the change in the activation energy of the flux of Au, while it's dilute and in equilibrium with the perfect crystal. A strongly bound one soon fills its sites, and then gains less.", "easiest_direction_less_the_perfect_crystal_eV": {"r²SCAN": -3.06, "PBEsol": -2.89, "RPBE": -2.74}, "agreement": "The methods agree on the sign. In r²SCAN, PBEsol and RPBE that flux has a lower activation energy along the boundary. They span 0.32 eV, or 10% of the largest."}, "log10_rates": {"about": "The common logarithm of (kT/h) exp(−E/kT), per second, with that activation energy as E. The prefactor is assumed, and entropies and correlation are left out, so it may be off by a few powers of ten.", "at_100_C": {"easiest direction": {"r²SCAN": -18.3, "PBEsol": -16.3, "RPBE": -15.2, "spread": 3.1}, "perfect crystal": {"r²SCAN": -38.7, "PBEsol": -36.4, "RPBE": -33.0, "spread": 5.7}}, "at_400_C": {"easiest direction": {"r²SCAN": -4.1, "PBEsol": -3.0, "RPBE": -2.4, "spread": 1.7}, "perfect crystal": {"r²SCAN": -15.5, "PBEsol": -14.2, "RPBE": -12.3, "spread": 3.2}}}}, "structures": {"of": "Au as an interstitial, or on a site beside an interstitial Mo atom, at the boundary, relaxed in r²SCAN", "cell_A": [[8.9117, 0.0, 0.0], [4.4559, 7.7178, 0.0], [0.0, 0.0, 27.8113]], "boundary_at_z_A": 13.91, "symbols": "Mo Mo Mo Mo Mo Mo Mo Mo Mo Mo Mo Mo Mo Mo Mo Mo Mo Mo Mo Mo Mo Mo Mo Mo Mo Mo Mo Mo Mo Mo Mo Mo Mo Mo Mo Mo Mo Mo Mo Mo Mo Mo Mo Mo Mo Mo Mo Mo Mo Mo Mo Mo Mo Mo Mo Mo Mo Mo Mo Mo Mo Mo Mo Mo Mo Mo Mo Mo Mo Mo Mo Mo Mo Mo Mo Mo Mo Mo Mo Mo Mo Mo Mo Mo Mo Mo Mo Mo Mo Mo Mo Mo Mo Mo Mo Mo Mo Mo Mo Mo Mo Mo Mo Mo Mo Mo Mo Mo Mo Mo Mo Mo Mo Mo Mo Mo Mo Mo Mo Mo Au", "lowest_form_A": [[3.34, 1.93, 0.01], [1.06, 0.78, 1.22], [5.52, 3.34, 1.92], [5.62, 3.09, 25.91], [1.17, 0.51, 26.6], [5.57, 5.79, 0.01], [3.29, 4.64, 1.22], [7.74, 7.2, 1.92], [7.85, 6.95, 25.91], [3.4, 4.37, 26.6], [7.8, 1.93, 0.01], [5.51, 0.78, 1.22], [9.97, 3.34, 1.92], [10.08, 3.09, 25.91], [5.63, 0.51, 26.6], [10.03, 5.79, 0.01], [7.74, 4.64, 1.22], [12.2, 7.2, 1.92], [12.31, 6.95, 25.91], [7.85, 4.37, 26.6], [3.29, 2.06, 2.84], [1.06, 0.77, 3.77], [5.52, 3.34, 4.64], [3.29, 2.05, 5.55], [1.06, 0.76, 6.46], [5.52, 3.33, 7.36], [3.29, 2.04, 8.26], [1.07, 0.76, 9.14], [5.52, 3.33, 10.07], [3.3, 2.04, 10.97], [1.07, 0.75, 11.78], [5.54, 3.32, 12.78], [1.02, 0.74, 14.29], [5.63, 3.35, 15.35], [1.23, 0.69, 16.6], [3.33, 2.04, 13.69], [5.71, 3.18, 17.88], [1.14, 0.5, 18.92], [3.42, 1.84, 19.53], [5.63, 3.12, 20.45], [1.18, 0.53, 21.44], [3.4, 1.82, 22.27], [5.63, 3.09, 23.17], [1.17, 0.53, 24.06], [3.4, 1.8, 24.98], [5.51, 5.92, 2.84], [3.29, 4.62, 3.77], [7.75, 7.2, 4.64], [5.52, 5.91, 5.55], [3.29, 4.62, 6.46], [7.75, 7.19, 7.36], [5.52, 5.9, 8.26], [3.29, 4.61, 9.16], [7.76, 7.18, 10.05], [5.52, 5.89, 10.97], [3.29, 4.59, 11.9], [7.77, 7.16, 12.76], [5.52, 5.86, 13.67], [7.8, 7.13, 15.33], [3.32, 4.58, 14.68], [5.58, 5.75, 16.65], [7.86, 6.96, 17.87], [3.41, 4.4, 18.57], [5.62, 5.65, 19.57], [7.87, 6.96, 20.48], [3.39, 4.38, 21.34], [5.62, 5.66, 22.27], [7.86, 6.94, 23.18], [3.4, 4.38, 24.05], [5.63, 5.66, 24.99], [7.74, 2.06, 2.84], [5.52, 0.77, 3.77], [9.97, 3.34, 4.64], [7.74, 2.05, 5.55], [5.52, 0.76, 6.46], [9.98, 3.34, 7.36], [7.75, 2.04, 8.26], [5.52, 0.76, 9.16], [9.98, 3.34, 10.06], [7.74, 2.04, 10.96], [5.51, 0.74, 11.9], [9.98, 3.34, 12.76], [7.72, 2.04, 13.66], [9.98, 3.32, 15.36], [5.54, 0.74, 14.67], [7.79, 1.94, 16.61], [10.07, 3.18, 17.9], [5.62, 0.56, 18.56], [7.83, 1.83, 19.56], [10.08, 3.12, 20.48], [5.61, 0.53, 21.33], [7.84, 1.81, 22.27], [10.08, 3.1, 23.18], [5.62, 0.53, 24.05], [7.85, 1.8, 24.99], [9.97, 5.92, 2.83], [7.75, 4.62, 3.77], [12.2, 7.2, 4.64], [9.97, 5.91, 5.55], [7.75, 4.62, 6.46], [12.2, 7.19, 7.36], [9.98, 5.9, 8.26], [7.75, 4.61, 9.16], [12.19, 7.18, 10.06], [9.98, 5.89, 10.96], [7.76, 4.61, 11.89], [12.17, 7.15, 12.76], [9.99, 5.89, 13.71], [12.2, 7.15, 15.36], [7.79, 4.6, 14.65], [10.06, 5.8, 16.62], [12.29, 6.97, 17.86], [7.87, 4.43, 18.59], [10.09, 5.69, 19.52], [12.27, 6.95, 20.47], [7.86, 4.39, 21.34], [10.08, 5.67, 22.28], [12.3, 6.94, 23.17], [7.85, 4.38, 24.05], [10.09, 5.66, 24.99], [3.58, 2.06, 16.61]], "top_of_the_easiest_route_A": [[3.34, 1.93, 0.01], [1.06, 0.78, 1.22], [5.52, 3.34, 1.92], [5.62, 3.09, 25.91], [1.17, 0.51, 26.6], [5.57, 5.79, 0.01], [3.29, 4.64, 1.22], [7.74, 7.2, 1.92], [7.85, 6.95, 25.91], [3.4, 4.37, 26.6], [7.8, 1.93, 0.01], [5.51, 0.78, 1.22], [9.97, 3.34, 1.92], [10.08, 3.09, 25.91], [5.63, 0.51, 26.6], [10.03, 5.79, 0.01], [7.74, 4.64, 1.22], [12.2, 7.2, 1.92], [12.31, 6.95, 25.91], [7.85, 4.37, 26.6], [3.29, 2.06, 2.83], [1.06, 0.76, 3.76], [5.52, 3.33, 4.64], [3.29, 2.04, 5.54], [1.07, 0.75, 6.45], [5.52, 3.32, 7.35], [3.3, 2.02, 8.25], [1.07, 0.73, 9.14], [5.53, 3.3, 10.05], [3.3, 2.01, 10.97], [1.08, 0.72, 11.81], [5.53, 3.29, 12.76], [1.01, 0.68, 14.38], [5.62, 3.4, 15.34], [1.91, 1.22, 16.61], [3.3, 2.01, 13.76], [5.73, 3.29, 17.91], [1.09, 0.53, 18.83], [3.38, 1.86, 19.47], [5.61, 3.14, 20.47], [1.17, 0.55, 21.41], [3.39, 1.82, 22.26], [5.62, 3.1, 23.17], [1.17, 0.53, 24.06], [3.4, 1.8, 24.99], [5.52, 5.92, 2.83], [3.29, 4.62, 3.77], [7.75, 7.19, 4.64], [5.52, 5.9, 5.54], [3.3, 4.61, 6.46], [7.75, 7.17, 7.35], [5.52, 5.88, 8.25], [3.3, 4.59, 9.15], [7.76, 7.15, 10.05], [5.53, 5.86, 10.94], [3.3, 4.56, 11.88], [7.76, 7.14, 12.73], [5.52, 5.84, 13.64], [7.77, 7.02, 15.31], [3.31, 4.58, 14.64], [5.57, 5.86, 16.61], [7.83, 6.93, 17.9], [3.39, 4.44, 18.57], [5.6, 5.7, 19.58], [7.85, 6.98, 20.49], [3.39, 4.38, 21.34], [5.62, 5.68, 22.28], [7.86, 6.96, 23.18], [3.4, 4.39, 24.06], [5.62, 5.66, 24.99], [7.74, 2.06, 2.83], [5.52, 0.76, 3.76], [9.97, 3.33, 4.64], [7.75, 2.04, 5.54], [5.52, 0.75, 6.46], [9.98, 3.32, 7.35], [7.75, 2.02, 8.25], [5.52, 0.73, 9.15], [9.98, 3.31, 10.05], [7.75, 2.01, 10.95], [5.53, 0.72, 11.86], [9.99, 3.29, 12.75], [7.74, 2.02, 13.66], [9.92, 3.37, 15.35], [5.61, 0.67, 14.47], [7.81, 1.87, 16.62], [9.97, 3.26, 17.9], [5.69, 0.54, 18.74], [7.83, 1.86, 19.58], [10.07, 3.13, 20.48], [5.62, 0.55, 21.36], [7.84, 1.82, 22.28], [10.08, 3.11, 23.18], [5.62, 0.53, 24.06], [7.85, 1.8, 24.99], [9.97, 5.92, 2.83], [7.75, 4.62, 3.76], [12.2, 7.19, 4.64], [9.98, 5.9, 5.54], [7.75, 4.6, 6.46], [12.21, 7.17, 7.35], [9.98, 5.88, 8.25], [7.76, 4.59, 9.15], [12.21, 7.15, 10.05], [9.99, 5.86, 10.95], [7.76, 4.58, 11.87], [12.21, 7.11, 12.72], [10.02, 5.86, 13.67], [12.24, 7.14, 15.36], [7.76, 4.56, 14.62], [10.06, 5.85, 16.61], [12.3, 7.02, 17.86], [7.84, 4.46, 18.63], [10.11, 5.71, 19.55], [12.29, 6.95, 20.49], [7.85, 4.41, 21.36], [10.08, 5.68, 22.28], [12.3, 6.95, 23.17], [7.85, 4.39, 24.06], [10.08, 5.66, 25.0], [4.42, 1.46, 16.64]]}, "run_times": ["search for forms and paths on the learned potential PET-MAD, 32 runs (119 to 129 atoms): 2 to 2,758 s each on 8 vCPUs (AMD EPYC, Intel Xeon).", "search for forms and paths on the learned potential PET-MAD, 2 runs (119 to 121 atoms): 2,055 to 6,347 s each on 16 vCPUs (AMD EPYC).", "force constants on the learned potential PET-MAD, from which DFT's optimiser starts, 25 runs (119 to 121 atoms): 26 to 218 s each on 8 vCPUs (AMD EPYC, Intel Xeon).", "r²SCAN relaxations of forms, paths and saddles in the DFT code, 34 runs (119 to 121 atoms): 11 to 318 s each on one H100.", "r²SCAN single point, with a search for lower electronic states, in the DFT code, 18 runs (119 to 128 atoms): 32 to 65 s each on one H100.", "PBEsol stresses of the perfect crystal, for its lattice, in the DFT code (1 atoms): 5 s on 16 vCPUs (AMD EPYC).", "PBEsol single point, with a search for lower electronic states, in the DFT code, 10 runs (119 to 128 atoms): 20 to 23 s each on one H100.", "RPBE stresses of the perfect crystal, for its lattice, in the DFT code (1 atoms): 4 s on 16 vCPUs (AMD EPYC).", "RPBE single point, with a search for lower electronic states, in the DFT code, 10 runs (119 to 128 atoms): 17 to 26 s each on one H100.", "r²SCAN single point, with a search for lower electronic states, in the DFT code, 2 runs (120 to 128 atoms): 265 to 537 s each on 16 vCPUs (AMD EPYC).", "r²SCAN relaxations of forms, paths and saddles in the DFT code, 5 runs (127 to 128 atoms): 432 to 1,689 s each on 8 vCPUs (AMD EPYC 9755).", "PBEsol single point, with a search for lower electronic states, in the DFT code (128 atoms): 200 s on 16 vCPUs (AMD EPYC).", "RPBE single point, with a search for lower electronic states, in the DFT code (128 atoms): 136 s on 16 vCPUs (AMD EPYC)."]}